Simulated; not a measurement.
{"material": "amorphous Ta₂O₅ on monolayer MoS₂", "family": "amorphous insulators on monolayer channels", "design": {"channel": "MoS2", "host": "Ta", "guest": null, "share": 0.1, "nitrogen": 0}, "what": "one periodic stack of amorphous Ta₂O₅ and monolayer MoS₂, with two interfaces", "formula": "Mo12Ta30H8O79S24", "method": "A stack is periodic, with one perfect trigonal prismatic sheet of 12 formula units between the two faces of a film of the insulator. The film was melted and quenched alone by the learned potential PET-MAD, with every mass set to 25 u, and four hydrogens on each face, which extra anions balance (two H₂O in an oxide). Restraints kept it within 21 Å, the anions apart, and each hydrogen on an anion near its face. That potential, with D3's dispersion, laid the sheet on the film and set the stack's height. Then r²SCAN+rVV10 relaxed its atoms for up to about eight steps at Γ, and r²SCAN at one other k-point lined up the sheet and the film's middle by the potentials at their atoms. The insulator's edges are medians over 6 cells of the glass alone, which PET-MAD quenched and r²SCAN relaxed. They are from PBE0 with 1/ε∞ of exact exchange, in one snapshot of PET-MAD's zero-point and 300 K vibrations. The sheet is cut from the 2H crystal, as r²SCAN+rVV10 relaxes that. Its edges are the free sheet's in HSE06, each moved as spin–orbit coupling moves r²SCAN's. The code is our DFT code, but for the crystal, the spin–orbit shifts and the glass's ε∞, which are VASP's.", "check_against_measurements": {"summary": "This method failed its check, against 20 barriers for holes by photoemission on MoS₂ and WS₂ of one or more layers. A change of insulator was 1.31 eV off (root mean square), where 0.5 was allowed and predicting no change gives 1.28. The values were 1.0 eV off, and the worst, one each of TiO₂ and ZnO, 2.5 eV. Three changes of channel on silica were 0.95 eV off, against 0.57. Six conduction edges by internal photoemission were from 0.4 eV too low to 1.4 eV too high. These figures are from before hydrogen was tethered to the anions in the melt. The channel's gap, which the barrier for electrons subtracts, is unchecked, as are the density, the permittivity and the bonds.", "properties": {}}, "caveats": ["The barriers rest on the dipoles of the film's faces, which the potential and the assumed amount of hydrogen set, and the standard errors leave that out. The potential feels no long-range field, and nothing keeps a film unpolarised. So a stack's barriers are for the film's middle, between faces whose own can differ by 2 eV. An insulator that is grown on a sheet may meet it quite differently, and its screening of the sheet's gap isn't included.", "A stack has a gap if r²SCAN gives it over 0.3 eV at its one k-point. The others are averaged in, and the mean is unsound if they are the majority.", "By our own rule, a cell is partly crystallised if its cations' strongest Bragg peak is over half a perfect crystal's. Glassy ones have 0.15 to 0.4 of it, and some lie between.", "The hybrid's gaps of these glasses can miss those of real films by about 2 eV either way. Silica's is 9.9 eV against a measured 8.9 (Afanas'ev and Stesmans, 2000).", "The quick quench leaves defects in some films, such as molecules of water, or silicon with under four anions."], "this_stack": {"electron_barrier_ev": 1.141, "hole_barrier_ev": 2.449, "r2scan_gap_at_one_k_point_ev": 2.137}, "mean_of_all_stacks": {"electron_barrier_ev": 1.16, "hole_barrier_ev": 2.431, "percent_with_a_gap": 100.0}, "partly_crystallised": false, "strongest_bragg_peak_of_the_cations": 0.336, "closest_pair_across_without_hydrogen": {"atoms": "S–O", "angstrom": 2.85}, "hydrogens_on_no_anion": 0, "oxygens_with_two_or_more_hydrogens": 2, "quench_ps": 14.1, "structure_from_learned_potential": {"lattice_angstrom": [[11.0, 0.0, 0.0], [-5.5, 9.526, 0.0], [0.0, 0.0, 26.658]], "sites_fractional": [["Mo", 0.1832, 0.6651, 0.0578], ["S", 0.8513, 0.33, 0.0014], ["S", 0.8502, 0.331, 0.117], ["Mo", 0.3491, 0.9969, 0.0577], ["S", 0.0154, 0.6633, 0.9995], ["S", 0.0166, 0.6655, 0.1161], ["Mo", 0.1836, 0.1639, 0.0572], ["S", 0.8487, 0.83, 0.9995], ["S", 0.8497, 0.831, 0.1163], ["Mo", 0.3501, 0.4986, 0.0579], ["S", 0.0161, 0.1646, 0.9993], ["S", 0.0182, 0.1643, 0.1155], ["Mo", 0.5147, 0.8299, 0.058], ["S", 0.1833, 0.4983, 0.9998], ["S", 0.1841, 0.4995, 0.1163], ["Mo", 0.5164, 0.3312, 0.058], ["S", 0.1829, 0.9968, 0.9992], ["S", 0.1824, 0.9974, 0.1157], ["Mo", 0.6824, 0.6645, 0.058], ["S", 0.3507, 0.3323, 0.9994], ["S", 0.3491, 0.3311, 0.116], ["Mo", 0.8497, 0.9967, 0.0578], ["S", 0.516, 0.6644, 0.9996], ["S", 0.5159, 0.6647, 0.1163], ["Mo", 0.6829, 0.164, 0.0586], ["S", 0.3493, 0.8309, 0.9995], ["S", 0.349, 0.8315, 0.1162], ["Mo", 0.8496, 0.4974, 0.0583], ["S", 0.5172, 0.1647, 0.9998], ["S", 0.5151, 0.164, 0.1163], ["Mo", 0.0156, 0.8306, 0.0576], ["S", 0.6833, 0.4979, 0.9999], ["S", 0.6825, 0.4982, 0.1165], ["Mo", 0.0177, 0.3314, 0.0585], ["S", 0.6822, 0.9972, 0.0002], ["S", 0.6825, 0.9966, 0.1162], ["O", 0.2606, 0.1204, 0.418], ["Ta", 0.4408, 0.0796, 0.3575], ["O", 0.8214, 0.0766, 0.3487], ["O", 0.3654, 0.7661, 0.6362], ["O", 0.099, 0.9897, 0.6029], ["O", 0.7713, 0.3675, 0.9094], ["O", 0.797, 0.7538, 0.6586], ["O", 0.0909, 0.5302, 0.6776], ["O", 0.6018, 0.2277, 0.8152], ["O", 0.2848, 0.7071, 0.4897], ["O", 0.661, 0.9308, 0.6508], ["O", 0.7979, 0.1788, 0.5287], ["O", 0.9106, 0.246, 0.8318], ["O", 0.179, 0.3591, 0.6385], ["O", 0.1226, 0.884, 0.7774], ["O", 0.115, 0.1615, 0.7984], ["O", 0.1991, 0.8612, 0.4415], ["O", 0.698, 0.5072, 0.435], ["Ta", 0.0906, 0.9548, 0.4417], ["O", 0.5659, 0.6719, 0.8434], ["Ta", 0.2368, 0.2228, 0.3644], ["O", 0.2882, 0.4961, 0.8026], ["Ta", 0.7379, 0.8649, 0.4834], ["Ta", 0.9272, 0.0968, 0.288], ["Ta", 0.758, 0.5928, 0.4956], ["O", 0.979, 0.7779, 0.3934], ["Ta", 0.1379, 0.7313, 0.3757], ["O", 0.7548, 0.3943, 0.3432], ["Ta", 0.727, 0.7736, 0.8125], ["Ta", 0.7931, 0.9063, 0.6934], ["O", 0.609, 0.4172, 0.7343], ["Ta", 0.4734, 0.4372, 0.5888], ["Ta", 0.617, 0.4353, 0.3678], ["O", 0.0204, 0.3215, 0.7376], ["Ta", 0.1884, 0.5069, 0.7487], ["O", 0.081, 0.4121, 0.4871], ["O", 0.5995, 0.1214, 0.3215], ["O", 0.3289, 0.5708, 0.7009], ["O", 0.0193, 0.651, 0.3198], ["O", 0.6857, 0.7448, 0.742], ["Ta", 0.8064, 0.245, 0.3432], ["O", 0.9234, 0.059, 0.6456], ["Ta", 0.1664, 0.0618, 0.7546], ["O", 0.8643, 0.2573, 0.6305], ["O", 0.6046, 0.0612, 0.5917], ["O", 0.8159, 0.9699, 0.83], ["O", 0.8586, 0.2264, 0.2757], ["O", 0.9041, 0.0599, 0.2173], ["Ta", 0.0899, 0.5975, 0.5119], ["Ta", 0.961, 0.2148, 0.4996], ["O", 0.6351, 0.6769, 0.5019], ["O", 0.3982, 0.5559, 0.587], ["O", 0.6809, 0.0913, 0.8823], ["O", 0.2227, 0.6189, 0.377], ["O", 0.4193, 0.3908, 0.3654], ["O", 0.8696, 0.8989, 0.2972], ["O", 0.4679, 0.9768, 0.4119], ["O", 0.1548, 0.0311, 0.5068], ["O", 0.117, 0.2042, 0.3063], ["O", 0.3931, 0.0115, 0.5199], ["Ta", 0.9015, 0.3753, 0.6825], ["Ta", 0.5619, 0.2323, 0.7479], ["Ta", 0.4119, 0.8969, 0.4743], ["O", 0.0023, 0.4025, 0.339], ["O", 0.3644, 0.1555, 0.7606], ["O", 0.0223, 0.1882, 0.5621], ["O", 0.7354, 0.8401, 0.4108], ["O", 0.1304, 0.7744, 0.5473], ["O", 0.7738, 0.0435, 0.7389], ["Ta", 0.9244, 0.1285, 0.7845], ["O", 0.0393, 0.5799, 0.4377], ["O", 0.612, 0.4605, 0.5427], ["O", 0.1401, 0.6367, 0.7718], ["O", 0.8886, 0.6465, 0.7392], ["O", 0.759, 0.2887, 0.7303], ["Ta", 0.2187, 0.9621, 0.5601], ["O", 0.3435, 0.9985, 0.6184], ["Ta", 0.1297, 0.1697, 0.6251], ["O", 0.3202, 0.252, 0.5896], ["O", 0.8907, 0.7932, 0.4831], ["O", 0.9279, 0.0476, 0.4685], ["Ta", 0.7823, 0.3146, 0.8487], ["O", 0.5512, 0.3776, 0.288], ["O", 0.1858, 0.1389, 0.6886], ["Ta", 0.7858, 0.0714, 0.5944], ["O", 0.716, 0.6327, 0.3468], ["O", 0.0887, 0.7216, 0.8676], ["Ta", 0.8469, 0.8224, 0.3615], ["O", 0.8205, 0.4837, 0.6575], ["O", 0.0275, 0.0159, 0.3822], ["O", 0.566, 0.4832, 0.6476], ["O", 0.1324, 0.5412, 0.5751], ["O", 0.2758, 0.8905, 0.344], ["O", 0.1673, 0.326, 0.4046], ["O", 0.7777, 0.9298, 0.554], ["Ta", 0.253, 0.5609, 0.63], ["O", 0.8835, 0.2772, 0.4172], ["Ta", 0.0075, 0.6876, 0.8033], ["O", 0.5833, 0.8996, 0.4857], ["O", 0.8555, 0.7186, 0.8305], ["O", 0.5342, 0.2463, 0.3957], ["Ta", 0.7458, 0.5794, 0.693], ["O", 0.8959, 0.5527, 0.5208], ["Ta", 0.479, 0.9628, 0.6437], ["Ta", 0.0758, 0.4335, 0.4042], ["O", 0.3332, 0.1493, 0.3211], ["O", 0.514, 0.0701, 0.703], ["O", 0.8847, 0.4859, 0.8157], ["O", 0.9563, 0.9761, 0.7374], ["H", 0.614, 0.3532, 0.2714], ["H", 0.4573, 0.2908, 0.29], ["H", 0.8715, 0.1113, 0.1977], ["H", 0.9974, 0.5582, 0.3088], ["H", 0.0491, 0.6988, 0.9007], ["H", 0.7221, 0.0351, 0.8713], ["H", 0.3788, 0.5441, 0.8201], ["H", 0.6711, 0.0825, 0.9184]]}, "structure_after_r2scan": {"lattice_angstrom": [[11.0, 0.0, 0.0], [-5.5, 9.526, 0.0], [0.0, 0.0, 26.658]], "sites_fractional": [["Mo", 0.2587, 0.691, 0.0541], ["S", 0.9262, 0.358, 0.9957], ["S", 0.9255, 0.3582, 0.1129], ["Mo", 0.4251, 0.0239, 0.0546], ["S", 0.0915, 0.6911, 0.9955], ["S", 0.0919, 0.691, 0.1126], ["Mo", 0.2593, 0.1913, 0.054], ["S", 0.9252, 0.8578, 0.9957], ["S", 0.9262, 0.8586, 0.1131], ["Mo", 0.4256, 0.5247, 0.0542], ["S", 0.0925, 0.1915, 0.9955], ["S", 0.0933, 0.1918, 0.1126], ["Mo", 0.5915, 0.8571, 0.0545], ["S", 0.2588, 0.5243, 0.9955], ["S", 0.2589, 0.5247, 0.1128], ["Mo", 0.5925, 0.3583, 0.054], ["S", 0.2591, 0.0243, 0.9957], ["S", 0.2585, 0.0246, 0.1129], ["Mo", 0.7589, 0.6918, 0.0548], ["S", 0.426, 0.3583, 0.9955], ["S", 0.4258, 0.3579, 0.1126], ["Mo", 0.9264, 0.0249, 0.0542], ["S", 0.5925, 0.6914, 0.9958], ["S", 0.5915, 0.6908, 0.1132], ["Mo", 0.7592, 0.1919, 0.0543], ["S", 0.4256, 0.8578, 0.9957], ["S", 0.4246, 0.8569, 0.113], ["Mo", 0.9249, 0.5242, 0.0541], ["S", 0.591, 0.1898, 0.9961], ["S", 0.5923, 0.1917, 0.1129], ["Mo", 0.092, 0.8581, 0.0542], ["S", 0.7587, 0.5265, 0.996], ["S", 0.7587, 0.5243, 0.113], ["Mo", 0.0923, 0.358, 0.0543], ["S", 0.7587, 0.0241, 0.9959], ["S", 0.759, 0.0248, 0.1125], ["O", 0.2382, 0.084, 0.4072], ["Ta", 0.418, 0.0684, 0.361], ["O", 0.8084, 0.0574, 0.3537], ["O", 0.3442, 0.7573, 0.6351], ["O", 0.0511, 0.9722, 0.5956], ["O", 0.7518, 0.3652, 0.9114], ["O", 0.7352, 0.7366, 0.6687], ["O", 0.0745, 0.5262, 0.6763], ["O", 0.576, 0.2329, 0.8141], ["O", 0.263, 0.6875, 0.4935], ["O", 0.6278, 0.9345, 0.6557], ["O", 0.7516, 0.1735, 0.5309], ["O", 0.8926, 0.2607, 0.8336], ["O", 0.1519, 0.3446, 0.6363], ["O", 0.0948, 0.8823, 0.7708], ["O", 0.0949, 0.1721, 0.7937], ["O", 0.1825, 0.8373, 0.4431], ["O", 0.6848, 0.5008, 0.4352], ["Ta", 0.0625, 0.9211, 0.4448], ["O", 0.5539, 0.6924, 0.8565], ["Ta", 0.242, 0.2247, 0.3656], ["O", 0.2572, 0.5046, 0.8044], ["Ta", 0.7006, 0.847, 0.4868], ["Ta", 0.9174, 0.086, 0.2914], ["Ta", 0.7372, 0.5742, 0.4979], ["O", 0.9665, 0.7597, 0.3872], ["Ta", 0.1189, 0.7106, 0.3744], ["O", 0.7504, 0.3804, 0.3494], ["Ta", 0.7026, 0.7905, 0.8193], ["Ta", 0.7532, 0.907, 0.7003], ["O", 0.5705, 0.4188, 0.7328], ["Ta", 0.4409, 0.4061, 0.5829], ["Ta", 0.6131, 0.4274, 0.3684], ["O", 0.9933, 0.3265, 0.7387], ["Ta", 0.1614, 0.5087, 0.7479], ["O", 0.0612, 0.3993, 0.4908], ["O", 0.5836, 0.1057, 0.3291], ["O", 0.3061, 0.5577, 0.7007], ["O", 0.0249, 0.6209, 0.3154], ["O", 0.6359, 0.7793, 0.7528], ["Ta", 0.7867, 0.2207, 0.3492], ["O", 0.8863, 0.047, 0.6471], ["Ta", 0.1366, 0.0609, 0.7503], ["O", 0.8314, 0.2513, 0.6331], ["O", 0.5671, 0.0552, 0.5936], ["O", 0.797, 0.9876, 0.835], ["O", 0.8407, 0.2112, 0.2821], ["O", 0.9234, 0.0694, 0.2215], ["Ta", 0.0712, 0.5865, 0.5154], ["Ta", 0.9038, 0.2048, 0.4952], ["O", 0.6321, 0.6675, 0.5149], ["O", 0.3764, 0.5354, 0.5875], ["O", 0.6501, 0.0937, 0.8805], ["O", 0.2149, 0.6043, 0.3829], ["O", 0.4163, 0.3925, 0.3645], ["O", 0.8512, 0.8873, 0.3016], ["O", 0.4488, 0.9717, 0.4165], ["O", 0.1402, 0.0271, 0.5025], ["O", 0.1038, 0.1879, 0.3132], ["O", 0.3674, 0.0022, 0.5217], ["Ta", 0.8791, 0.3805, 0.6813], ["Ta", 0.5326, 0.2347, 0.7474], ["Ta", 0.3765, 0.8819, 0.4766], ["O", 0.9883, 0.3751, 0.3491], ["O", 0.3348, 0.1596, 0.7578], ["O", 0.9667, 0.1717, 0.5636], ["O", 0.6943, 0.8026, 0.4155], ["O", 0.1082, 0.7697, 0.5464], ["O", 0.7564, 0.066, 0.7403], ["Ta", 0.9042, 0.1393, 0.7868], ["O", 0.02, 0.564, 0.4384], ["O", 0.5725, 0.4234, 0.5343], ["O", 0.109, 0.6377, 0.7674], ["O", 0.8517, 0.6339, 0.7375], ["O", 0.734, 0.3078, 0.7285], ["Ta", 0.1918, 0.9573, 0.5621], ["O", 0.3019, 0.9816, 0.6216], ["Ta", 0.0824, 0.1539, 0.6198], ["O", 0.2795, 0.2239, 0.585], ["O", 0.8795, 0.7768, 0.48], ["O", 0.8706, 0.0278, 0.4757], ["Ta", 0.7568, 0.318, 0.8494], ["O", 0.5543, 0.3694, 0.289], ["O", 0.1426, 0.1141, 0.683], ["Ta", 0.7528, 0.0653, 0.5957], ["O", 0.7071, 0.6201, 0.346], ["O", 0.0747, 0.7384, 0.8619], ["Ta", 0.8229, 0.8101, 0.3662], ["O", 0.8117, 0.4946, 0.6507], ["O", 0.9778, 0.9839, 0.3974], ["O", 0.5444, 0.4464, 0.6391], ["O", 0.1108, 0.5331, 0.5777], ["O", 0.2575, 0.8749, 0.3457], ["O", 0.1645, 0.313, 0.4096], ["O", 0.7291, 0.9145, 0.5586], ["Ta", 0.2407, 0.5525, 0.6307], ["O", 0.8649, 0.2544, 0.4267], ["Ta", 0.9778, 0.6907, 0.8005], ["O", 0.5454, 0.8723, 0.4865], ["O", 0.834, 0.7312, 0.8265], ["O", 0.5155, 0.2386, 0.3976], ["Ta", 0.7135, 0.5614, 0.6895], ["O", 0.8741, 0.5365, 0.5244], ["Ta", 0.4492, 0.9566, 0.6459], ["Ta", 0.0768, 0.4265, 0.4108], ["O", 0.3327, 0.1501, 0.3181], ["O", 0.4884, 0.073, 0.7036], ["O", 0.8582, 0.4937, 0.8183], ["O", 0.9192, 0.9723, 0.7418], ["H", 0.6187, 0.3494, 0.2712], ["H", 0.4604, 0.2804, 0.2904], ["H", 0.8652, 0.0609, 0.193], ["H", 0.9866, 0.5206, 0.3111], ["H", 0.063, 0.7128, 0.8968], ["H", 0.7002, 0.043, 0.873], ["H", 0.3406, 0.5457, 0.8254], ["H", 0.6352, 0.0907, 0.9164]]}, "definitions": "The barrier for holes is the channel's valence edge less the insulator's, and that for electrons is the insulator's conduction edge less the channel's. By our own rule, the glass's valence edge passes over one filled level for every 20 anions, which in oxides usually puts it 0.2 to 0.7 eV under the highest, and with nitrogen can put it further. Its conduction edge passes over up to as many empty levels that are spread over fewer than ten atoms.", "run_times": ["r²SCAN and HSE06 on the channel in our DFT code, 2 runs (3 to 12 atoms): 8 to 30 s each on 16 vCPUs (AMD EPYC, Intel Xeon).", "melt, quench and vibrations of the glass with PET-MAD, 6 runs (98 atoms): 900 to 1,981 s each on 4 vCPUs (AMD EPYC, Intel Xeon).", "r²SCAN relaxation of the glass in our DFT code, 6 runs (98 atoms): 135 to 507 s each on 16 vCPUs (AMD EPYC, Intel Xeon).", "levels of the glass in our DFT code, once with HSE06 and twice with dielectric-dependent PBE0, 6 runs (98 atoms): 205 to 414 s each on 16 vCPUs (AMD EPYC).", "melt and quench of the film with PET-MAD, 16 runs (117 atoms): 723 to 2,313 s each on 4 vCPUs (AMD EPYC, Intel Xeon).", "relaxation of the sheet on the film with PET-MAD and D3, 16 runs (153 atoms): 274 to 653 s each on 4 vCPUs (AMD EPYC, Intel Xeon).", "r²SCAN+rVV10 relaxation of the stack in our DFT code, 16 runs (153 atoms): 65 to 194 s each on 16 vCPUs (AMD EPYC, Intel Xeon)."]}